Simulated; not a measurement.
{"property": "binding energies and charge levels of a defect pair", "host": "zinc-blende GaAs", "formula": "GaAs", "space_group": "F-43m", "defect": "As on a site of Ga next to a vacancy of Ga", "symbol": "As_Ga–v_Ga", "method": "The defects' values and the gaps are calculated by DFT, and not measured. The main ones are the hybrid HSE06's, with r²SCAN's beside them where those were obtained. The program is the DFT code, a plane-wave PAW code, at 420 eV, with one mean-value k-point in each supercell. In every functional the cell is held at r²SCAN's lattice, and the host's sites and the distances between them are r²SCAN's. At each charge r²SCAN relaxed many starts in the small cell (sites, bonds made or broken, spins and random moves), and the best of those in the main cell. HSE06 then relaxed the best few at the charges that might be stable, with further starts where a carrier might settle on one atom. In the main cell the lowest states' energies add r²SCAN's change from that k-point to a 2×2×2 mesh. Charged cells have Kumagai and Oba's correction (Phys. Rev. B 89, 195205), by our own code, with the static permittivity. Band edges are the perfect crystal's in the same functional, a hybrid's from a coarse mesh plus r²SCAN's change to a fine one, and they aren't shifted to the measured gap. As a check of the size, r²SCAN's lowest structures were relaxed again in the large cell. There is no spin–orbit coupling, dispersion term or vibrational energy. Each run's spin is collinear and fixed. Open shells with no net spin were tried only on dangling bonds in a covalent crystal, or where some moments had turned over by themselves. Holes on separate anions were mostly tried only with parallel spins, so their net spin is undecided.", "known_error": "Against 60 measured levels of pairs, most of them in Si and none a deep one in an oxide, this method's HSE06 missed by 0.09 eV on average and by at most 0.42, so close levels or spins may be in the wrong order, and 14 of the 60 came out metastable or at or beyond a band's edge. Against 18 measured binding energies HSE06 missed by 0.21 eV on average and by at most 0.74, nearly always binding too strongly. Other functionals' values weren't checked against measurements. Levels in wide-gap oxides and nitrides are probably less sure, since they move with the share of exact exchange. The large cell moved about 95% of r²SCAN's levels and bindings by 0.09 eV or less, though it tends to move a layered host's further. Searching 61 defects again, with three times the random moves, found a lower state in HSE06 for 5 of them, by 0.2 to 0.5 eV, and at 7 of 183 stable charges.", "definitions": "The two parts are nearest neighbours of their kinds of site, and an interstitial lies beside its partner or on an atom beside it. A binding energy is the separate parts' energy less the pair's, so it's positive where they attract. At a fixed charge the parts share it in the cheapest way that their counted states allow, which may leave a hole (h⁺) or an electron (e⁻) to the crystal. At a given Fermi level each has its own stable charge, and electrons come and go at that level. A neutral defect is the lowest of its neutral state and its charged ones with their carriers given to the crystal, at the band's edge or self-trapped. Each charge has the lowest sites, shape and spin that were found for it, so a level may join states on unlike sites. Levels are thermodynamic. Stable charges, structures and unlabelled values are HSE06's. A level at or just beyond an edge is of a localised state, and may lie inside the real gap, above all where HSE06's is too narrow. Another functional's values are for the same charges, from its own valence band, and may lie outside its own gap. They're left out where no such state was obtained in it, or its lowest isn't counted. A state isn't counted if a carrier has over 30% of its weight spread on the far half of the atoms, so shallow, hydrogen-like levels are missing, and such a donor or acceptor shows as charged across the gap. Nor is one in which the host breaks down at an extreme charge, by joining its anions with more holes than the parts bring or by further atoms leaving their sites, though most that have a milder charge's shape do count, as do most pairs with v_O at +2. Such states weren't searched in full. A state's energy is its cell's less the perfect cell's, with its electrons exchanged at the valence band's top and no reservoir for its atoms. Its nearest atoms are in Å from its middle. An atom's moment is the spin in its share of the cell, which can be a neighbour's dangling bond's. A small v is a vacancy.", "notes_with_values_in_HSE06_unless_they_name_another_method": ["Some of these results are doubtful; see the notes after them."], "band_gap_eV": {"HSE06": 1.35, "r2SCAN": 0.96}, "binding_energies": {"at_fixed_charge": [{"reaction": "As_Ga(+2) + v_Ga(-1) → As_Ga–v_Ga(+1)", "binding_eV": {"HSE06": 0.97}}, {"reaction": "As_Ga(+2) + v_Ga(-2) → As_Ga–v_Ga(0)", "binding_eV": {"HSE06": 1.38, "r2SCAN": 1.38, "r2SCAN_in_the_large_cell": 1.34}}, {"reaction": "As_Ga(+1) + v_Ga(-2) → As_Ga–v_Ga(-1)", "binding_eV": {"HSE06": 1.59, "r2SCAN": 1.41, "r2SCAN_in_the_large_cell": 1.37}}, {"reaction": "As_Ga(+1) + v_Ga(-3) → As_Ga–v_Ga(-2)", "binding_eV": {"HSE06": 1.02, "r2SCAN": 0.99, "r2SCAN_in_the_large_cell": 0.96}}], "by_fermi_level_in_HSE06": [{"fermi_level": "the valence band's top", "reaction": "As_Ga(+2) + v_Ga(0) + e⁻ → As_Ga–v_Ga(+1)", "binding_eV": {"HSE06": 0.7}}, {"fermi_level": "mid-gap", "reaction": "As_Ga(+1) + v_Ga(-2) → As_Ga–v_Ga(-1)", "binding_eV": {"HSE06": 1.59}}, {"fermi_level": "the conduction band's bottom", "reaction": "As_Ga(0) + v_Ga(-3) → As_Ga–v_Ga(-2) + e⁻", "binding_eV": {"HSE06": 0.52}}], "between_neutral_defects_in_HSE06": {"binding_eV": {"HSE06": 1.99}, "with_their_carriers_in_the_crystal": []}, "further_apart_in_r2SCAN": {"charge": -1, "about": "Some pairings beyond nearest neighbours, on the nearest pair's kinds of site, each relaxed once at its spin, with no search. A negative energy means that it's bound more strongly.", "pairings": [{"sites_apart_Å": 5.67, "energy_above_the_nearest_pair_eV": {"r2SCAN": 0.51}}]}}, "stable_charges_in_HSE06": [1, 0, -1, -2], "charge_transition_levels": [{"transition": "(+1/0)", "above_valence_band_eV": {"HSE06": 0.05}, "below_conduction_band_in_HSE06_eV": 1.3}, {"transition": "(0/-1)", "above_valence_band_eV": {"HSE06": 0.28, "r2SCAN": 0.17, "r2SCAN_in_the_large_cell": 0.18}, "below_conduction_band_in_HSE06_eV": 1.07}, {"transition": "(-1/-2)", "above_valence_band_eV": {"HSE06": 1.27, "r2SCAN": 0.96, "r2SCAN_in_the_large_cell": 0.97}, "below_conduction_band_in_HSE06_eV": 0.08}], "parts_alone": {"As_Ga": {"stable_charges_in_HSE06": [2, 1, 0], "charge_transition_levels": [{"transition": "(+2/+1)", "above_valence_band_eV": {"HSE06": 0.49, "r2SCAN": 0.2, "r2SCAN_in_the_large_cell": 0.22}, "below_conduction_band_in_HSE06_eV": 0.86}, {"transition": "(+1/0)", "above_valence_band_eV": {"HSE06": 0.85, "r2SCAN": 0.6, "r2SCAN_in_the_large_cell": 0.61}, "below_conduction_band_in_HSE06_eV": 0.49}]}, "v_Ga": {"stable_charges_in_HSE06": [0, -1, -2, -3], "charge_transition_levels": [{"transition": "(0/-1)", "above_valence_band_eV": {"HSE06": 0.27}, "below_conduction_band_in_HSE06_eV": 1.08}, {"transition": "(-1/-2)", "above_valence_band_eV": {"HSE06": 0.46, "r2SCAN": 0.35, "r2SCAN_in_the_large_cell": 0.33}, "below_conduction_band_in_HSE06_eV": 0.89}, {"transition": "(-2/-3)", "above_valence_band_eV": {"HSE06": 0.69, "r2SCAN": 0.54, "r2SCAN_in_the_large_cell": 0.55}, "below_conduction_band_in_HSE06_eV": 0.66}]}}, "states": [{"method": "HSE06, with r²SCAN's change to the finer mesh in its energy", "charge": 1, "stable_for_fermi_levels_eV": [0.0, 0.05], "net_spin_μB": 2, "structure": "One As lies on a 4-fold site of Ga, with 4 As at 2.46 to 2.47 Å. A 4-fold site of Ga is empty, 4.00 Å from the As. Its largest moments, in μB, are 0.38 on As, 0.37 on As and 0.30 on As.", "energy_eV": {"HSE06": 2714.421}, "of_which_Kumagai_Oba_correction_eV": 0.029, "nearest_atoms": ["As -1.41 1.41 -0.03", "As 0.13 -0.14 -1.14", "As 2.71 -2.71 -1.23", "As 2.77 -0.15 1.34", "As 0.15 -2.77 1.34", "As -2.87 2.87 -1.40", "As -0.01 2.82 1.44", "As -2.82 0.01 1.44"], "next_state_found": {"method": "HSE06, with r²SCAN's change to the finer mesh in its energy", "higher_by_eV": {"HSE06": 0.09}, "net_spin_μB": 0, "structure": "One As lies on a 4-fold site of Ga, with 4 As at 2.48 Å. A 4-fold site of Ga is empty, 3.96 Å from the As."}}, {"method": "HSE06, with r²SCAN's change to the finer mesh in its energy", "charge": 0, "stable_for_fermi_levels_eV": [0.05, 0.28], "net_spin_μB": 1, "structure": "One As lies on a 4-fold site of Ga, with 4 As at 2.48 Å. A 4-fold site of Ga is empty, 3.96 Å from the As. Its largest moments, in μB, are 0.47 on As.", "energy_eV": {"HSE06": 2714.474}, "of_which_Kumagai_Oba_correction_eV": 0, "nearest_atoms": ["As -1.40 1.40 -0.03", "As 0.19 -0.15 -1.14", "As 2.66 -2.59 -1.25", "As 0.19 -2.64 1.31", "As 2.80 -0.06 1.39", "As -0.03 2.83 1.44", "As -2.81 0.01 1.46", "As -2.87 2.88 -1.38"]}, {"method": "HSE06, with r²SCAN's change to the finer mesh in its energy", "charge": -1, "stable_for_fermi_levels_eV": [0.28, 1.27], "net_spin_μB": 0, "structure": "One As lies on a 4-fold site of Ga, with 4 As at 2.48 Å. A 4-fold site of Ga is empty, 3.95 Å from the As.", "energy_eV": {"HSE06": 2714.753}, "of_which_Kumagai_Oba_correction_eV": 0.121, "nearest_atoms": ["As 1.39 0.04 1.39", "As -0.17 1.17 -0.17", "As -2.61 1.25 -2.61", "As -2.68 -1.27 -0.17", "As -0.17 -1.27 -2.68", "As 0.01 -1.45 2.81", "As 2.81 -1.45 0.01", "As 2.88 1.38 2.87"], "next_state_found": {"method": "HSE06", "higher_by_eV": {"HSE06": 0.77}, "net_spin_μB": 2, "structure": "One As lies on a 4-fold site of Ga, with 4 As at 2.50 to 2.57 Å. A 4-fold site of Ga is empty, 3.97 Å from the As. Its largest moments, in μB, are 0.26 on As, 0.24 on As, 0.19 on As, 0.14 on As, 0.14 on As and 0.13 on As."}}, {"method": "HSE06, with r²SCAN's change to the finer mesh in its energy", "charge": -2, "stable_for_fermi_levels_eV": [1.27, 1.35], "net_spin_μB": 1, "structure": "One As lies on a 4-fold site of Ga, with 4 As at 2.50 to 2.58 Å. A 4-fold site of Ga is empty, 3.96 Å from the As. Its largest moments, in μB, are 0.19 on As, 0.15 on As, 0.15 on As and 0.11 on As.", "energy_eV": {"HSE06": 2716.018}, "of_which_Kumagai_Oba_correction_eV": 0.409, "nearest_atoms": ["As 1.40 0.02 1.40", "As -0.16 1.19 -0.16", "As -2.63 1.24 -2.63", "As -2.68 -1.27 -0.16", "As -0.16 -1.27 -2.68", "As 2.83 -1.48 -0.07", "As -0.07 -1.48 2.83", "As 2.91 1.47 2.91"]}, {"method": "HSE06, with r²SCAN's change to the finer mesh in its energy", "charge": -3, "stable_for_fermi_levels_eV": null, "net_spin_μB": 0, "structure": "One As lies on a 4-fold site of Ga, with 4 As at 2.52 to 2.63 Å. A 4-fold site of Ga is empty, 4.03 Å from the As.", "energy_eV": {"HSE06": 2717.621}, "of_which_Kumagai_Oba_correction_eV": 0.861}], "search": {"charges_tried": [-5, -4, -3, -2, -1, 0, 1, 2, 3], "r2SCAN_relaxations_in_the_small_cell": 415, "r2SCAN_relaxations_in_the_main_cell": 69, "HSE06_relaxations": 11}, "host_crystal": {"lattice": "relaxed in r²SCAN", "primitive_cell_Å": ["2.8335 -2.8335 0.0000", "-2.8335 0.0000 -2.8333", "2.8335 2.8335 0.0000"], "atoms_Å": ["Ga 0.0000 0.0000 0.0000", "As 1.4167 -1.4167 -1.4167"], "static_permittivity_in_r2SCAN_xx_yy_zz": [13.6, 13.6, 13.6], "supercells": {"small": {"atoms": 64, "nearest_image_Å": 11.3}, "main": {"atoms": 216, "nearest_image_Å": 17.0, "matrix": [[3, 6, 3], [3, 0, 3], [3, 0, -3]], "k_point": [0.23, -0.23, -0.25]}, "large": {"atoms": 440, "nearest_image_Å": 23.7}}}, "notes_on_the_results": {"notes_with_values_in_HSE06_unless_they_name_another_method": ["As_Ga–v_Ga(+1) is metastable: in r²SCAN the same atoms are 0.54 eV lower as another defect, which isn't counted and wasn't itself searched. There: One As lies on a 4-fold site of Ga, with 3 As at 2.49 to 2.50 Å. One As lies on a 4-fold site of Ga, with 3 As at 2.48 to 2.50 Å. A 4-fold site of As is empty, 2.29 Å from the As and 2.30 Å from the As. Those two atoms are 3.74 Å apart. Of the host's other atoms, these have drawn together: Ga–Ga from 4.01 to 2.79 Å.", "As_Ga–v_Ga(+1) has another spin within 0.1 eV, so its spin is undecided.", "In r²SCAN, at some Fermi levels, the atoms of As_Ga–v_Ga are lower as another defect of charge +3, which isn't counted. There: One As lies on a 4-fold site of Ga, with 3 As at 2.49 Å. One As lies on a 4-fold site of Ga, with 3 As at 2.48 to 2.49 Å. A 4-fold site of As is empty, 2.26 Å from the As and 2.26 Å from the As. Those two atoms are 3.74 Å apart.", "v_Ga(0) has another spin within 0.1 eV, so its spin is undecided.", "In r²SCAN, at some Fermi levels, the atoms of v_Ga are lower as another defect of charge +1, which isn't counted. There: One As lies on a 4-fold site of Ga, with 3 As at 2.49 Å. A 4-fold site of As is empty, 2.30 Å from the As."]}, "run_times": ["search of many r²SCAN relaxations, four at a time, in the small cell, 14 runs (63 to 64 atoms): 821 to 2,871 s each on 16 vCPUs (AMD EPYC).", "r²SCAN relaxation, in the main cell: 72 s on 32 vCPUs (AMD EPYC).", "r²SCAN relaxation, in the main cell, 70 runs: 7 to 21 s each on one H100.", "HSE06 band edges, in the primitive cell (2 atoms): 15 s on 32 vCPUs (AMD EPYC).", "r²SCAN band edges, in the primitive cell, 2 runs (2 atoms): 6 to 25 s each on 32 vCPUs (AMD EPYC).", "HSE06 relaxation, in the main cell, 12 runs: 16 to 89 s each on one H100.", "r²SCAN single point, in the main cell on 2×2×2 k-points: 273 s on 32 vCPUs (AMD EPYC).", "r²SCAN single point, in the main cell on 2×2×2 k-points, 21 runs: 11 to 21 s each on one H100.", "r²SCAN single point, in the main cell, 8 runs: 5 to 8 s each on one H100.", "r²SCAN relaxation, in the large cell, 5 runs: 14 to 42 s each on one H100."]}